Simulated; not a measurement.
{"formula": "La3Cu4Sb4O2", "space_group": "I4/mmm", "property": "electric field gradients and quadrupole couplings", "method": {"name": "r²SCAN", "program": "dft", "known_error": "In our tests on 74 crystals, 83 quadrupole couplings of various elements lay typically 10% from the measured ones, and within 25% four times in five, though small ones can be far off."}, "notes": ["The gradients are for atoms at rest. Vzz is the tensor's principal value of largest size. A coupling is the size of eQVzz/h, for the isotope's tabulated quadrupole moment Q (Stone, IAEA, INDC(NDS)-0833, 2021). A site's number counts its element's sites in the structure's order.", "Spin–orbit coupling is left out, which can move the gradients at and beside Sb. In our tests it moved some heavy elements' by next to nothing, and Bi's in Bi₂Se₃ by over half."], "values": {"sites": {"La1": {"Vzz_1e21_V_per_m2": 4.15, "asymmetry": 0.0, "isotope": "139La", "quadrupole_coupling_size_MHz": 20.7, "highest_NQR_line_MHz": 4.43}, "La2": {"Vzz_1e21_V_per_m2": 12.0, "asymmetry": 0.0, "isotope": "139La", "quadrupole_coupling_size_MHz": 59.7, "highest_NQR_line_MHz": 12.8}, "Cu": {"Vzz_1e21_V_per_m2": -2.7, "asymmetry": 0.59, "Vzz_axis": "at right angles to c", "isotope": "63Cu", "quadrupole_coupling_size_MHz": 14.3, "highest_NQR_line_MHz": 7.58}, "Sb1": {"Vzz_1e21_V_per_m2": -5.27, "asymmetry": 0.0, "isotope": "121Sb", "quadrupole_coupling_size_MHz": 69.2, "highest_NQR_line_MHz": 20.7}, "Sb2": {"Vzz_1e21_V_per_m2": 22.7, "asymmetry": 0.0, "isotope": "121Sb", "quadrupole_coupling_size_MHz": 297, "highest_NQR_line_MHz": 89.2}, "O": {"Vzz_1e21_V_per_m2": 0.01}}}, "structure": {"cell": {"a": 4.266, "c": 29.87}, "sites": [["La", "2a", 0, 0, 0], ["La", "4e", 0, 0, 0.288], ["Cu", "8g", 0, 0.5, 0.1], ["Sb", "4e", 0, 0, 0.1488], ["Sb", "4e", 0, 0, 0.4501], ["O", "4d", 0, 0.5, 0.25]], "relaxed_in": "r²SCAN", "starting_structure": "a calculated one from the Open Quantum Materials Database"}, "ground_state": {"method": "r²SCAN", "program": "dft", "energy_above_hull_meV_per_atom": 36, "magnetic_order": "none"}, "notes_on_the_results": {"notes": ["By Löwdin's projections, Cu's d orbitals hold 9.76 electrons, and dxy + dx²−y² − (dxz + dyz)/2 − dz² is −0.01, with z along the axis of Vzz. These counts move charge from anions to cations, so they compare only between sites with like neighbours, and to about 0.03 electron. A positive imbalance makes Vzz more positive, but uneven p orbitals, which aren't counted, often outweigh it.", "At La1, La2, Sb1, Sb2 and O, a coarser mesh of k-points may change the gradient by up to a quarter, or by 0.04 × 10²¹ V/m² where it is small.", "At O the asymmetry comes out as 0.00, and 17O's coupling and highest NQR line as 0.0062 and 0.0019 MHz. Only Vzz is given as a value, and it shows only that the gradient is near zero, since in a metal so small a one may be mostly the k-mesh's noise."]}, "run_times": {"this_property": ["r²SCAN single point with electric field gradients (13 atoms, 675 k-points): 11 s on 16 vCPUs (AMD EPYC).", "r²SCAN single point with electric field gradients (13 atoms, 324 k-points): 19 s on 4 vCPUs (AMD EPYC).", "r²SCAN single point (13 atoms, 324 k-points): 92 s on 4 vCPUs (Intel Xeon).", "Together these used 10 vCPU-minutes."]}}